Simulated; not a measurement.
{"formula": "Ta4AuGaC2", "space_group": "P-6m2", "property": "orbital make-up of the electronic states", "method": {"name": "r²SCAN, with Löwdin's projections of the states", "program": "our DFT code", "known_error": "In our tests on 61 crystals, our DFT code and VASP agreed within 0.05 eV on a centre and 1 point on a share nine times in ten, but another choice of orbitals often changes a share by 10 to 60% of itself, and typically moves a centre by 0.1 eV, or by 0.3 for an early metal's d and 0.7 for a metal's p."}, "notes": ["Our DFT code projects the states on free atoms' orbitals, made orthogonal by Löwdin's method, and our own script averages over energy, so counts and shares are approximate.", "A shell's centre is the mean energy of the middle 80% of its filled states, over all its element's atoms, and its marks are the means around their 10% and 90% points. Its count includes its share of the bonds, so a formally empty shell has one too.", "Energies are from the Fermi level, and states are counted down to −12 eV, or −17 for Ta 5d, Ga 4s, Ga 4p and C 2p. A shell may have gaps between its marks, so its centre is a mean and needn't be a level. Weight in a distant band can pull a mark far out, and the centre too.", "Densities of states are of both spins, and are converged to about 5%, except beside narrow peaks and in dips. Those at the Fermi level are averaged over about 0.1 eV, so beside a steep edge they take in its tail.", "The rest of the states lies in shells that aren't named, such as most elements' outer s, or in no orbital, as between the atoms. Most metals' empty p shells aren't projected on, so their neighbours' counts and shares take in part of that weight.", "These states are calculated without spin–orbit coupling, which would split Au 5d and Ta 5d."], "structure": {"cell": {"a": 3.135, "c": 13.602}, "sites": [["Ta", "2g", 0, 0, 0.3416], ["Ta", "2h", "1/3", "2/3", 0.1647], ["Au", "1a", 0, 0, 0], ["Ga", "1d", "1/3", "2/3", 0.5], ["C", "2i", "2/3", "1/3", 0.2517]], "relaxed_in": "r²SCAN", "starting_structure": "a calculated one from the Open Quantum Materials Database"}, "values": {"filled_shells": {"Ta 5d": {"electrons_per_atom": 3.9, "centre_eV": -3.68, "lower_mark_eV": -8.6, "upper_mark_eV": -0.8}, "Au 5d": {"electrons_per_atom": 9.5, "centre_eV": -5.06, "lower_mark_eV": -6.3, "upper_mark_eV": -3.2}, "Ga 4s": {"electrons_per_atom": 1.1, "centre_eV": -6.96, "lower_mark_eV": -9.5, "upper_mark_eV": -3.9}, "Ga 4p": {"electrons_per_atom": 2.2, "centre_eV": -3.55, "lower_mark_eV": -8.0, "upper_mark_eV": -1.6}, "C 2p": {"electrons_per_atom": 3.3, "centre_eV": -5.36, "lower_mark_eV": -7.2, "upper_mark_eV": -3.6}}, "states_at_the_fermi_level_per_eV_per_atom": 0.34, "mean_states_per_eV_per_atom_in_ranges_from_the_fermi_level": {"−1.5 to 0 eV": 0.39, "−0.3 to 0 eV": 0.34, "0 to 0.3 eV": 0.32, "0 to 1.5 eV": 0.48}, "shares_at_the_fermi_level_percent": {"Ta 5d": 81, "Au 5d": 5, "Ga 4p": 3, "C 2p": 3, "the rest": 7}, "states_at_the_fermi_level_per_eV_per_atom_of_its_element": {"Ta 5d": 0.55, "Au 5d": 0.13, "Ga 4s": 0.007, "Ga 4p": 0.094, "C 2p": 0.046}}, "ground_state": {"method": "r²SCAN", "program": "our DFT code", "energy_above_hull_meV_per_atom": 37, "magnetic_order": "none"}, "notes_on_the_results": {"notes": ["Within 1.5 eV of the Fermi level the density of states, per eV and atom and averaged over about 0.1 eV, is highest (0.71) at +1.40 eV. Within 1.5 eV of the Fermi level it is lowest (0.25) at −0.70 eV."]}, "run_times": {"this_property": ["Our DFT code, r²SCAN single point with density of states (8 atoms, 507 k-points, 2,880-point k-mesh for the density of states): 50 s on 4 vCPUs (AMD EPYC)."]}}